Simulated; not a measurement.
{"formula": "CaIrPdGe2", "space_group": "I-4m2", "property": "plasma frequency and Fermi velocity", "method": {"name": "r²SCAN", "program": "The DFT code and BoltzTraP2 26.3.1", "known_error": "In our tests on 28 metals, its plasma frequencies missed the measured ones by 13% in the median and were mostly too high, most of all in the magnets Fe and FeSn, at 1.7 and 2.6 times the measured."}, "notes": ["BoltzTraP2 interpolated the bands from 210 irreducible k-points. The sums over the Fermi surface are at 300 K, without spin–orbit coupling. The plasma frequency is Drude's, unscreened. All electrons are taken to have one mean free path λ, which isn't calculated. Correlations that make electrons heavier are left out."], "structure": {"cell": {"a": 4.189, "c": 10.406}, "sites": [["Ca", "2a", 0, 0, 0], ["Ir", "2c", 0, 0.5, 0.25], ["Pd", "2d", 0, 0.5, 0.75], ["Ge", "4e", 0, 0, 0.3767]], "relaxed_in": "r²SCAN", "starting_structure": "a calculated one from the Alexandria database"}, "values": {"plasma_frequency_eV": 4.23, "rms_fermi_velocity_1e5_m_per_s": 4.76, "resistivity_times_mean_free_path_1e-16_ohm_m2": 14.1, "lowest_plasma_frequency_eV": 4.0, "highest_plasma_frequency_eV": 4.34, "resistivity_times_mean_free_path_along_best_axis_1e-16_ohm_m2": 12.6, "resistivity_times_mean_free_path_along_worst_axis_1e-16_ohm_m2": 18.5}, "ground_state": {"method": "r²SCAN", "program": "dft", "energy_above_hull_meV_per_atom": 41, "magnetic_order": "none"}, "notes_on_the_results": {"notes": ["The plasma frequency is 4.34 eV in the ab plane and 4.00 along c, with a root mean square of 4.23. On their own k-mesh, these sums have 0.55 states per eV and atom at the Fermi level.", "The resistivity times λ is 12.6 × 10⁻¹⁶ Ω m² in the ab plane and 18.5 along c, with a harmonic mean of 14.1."]}, "run_times": {"this_property": ["r²SCAN single point with band energies, 3 runs (5 atoms, 512 k-points): from 19 s (bands at 89 k-points) to 28 s (bands at 210 k-points) on 4 vCPUs (AMD EPYC), summing to 68 s.", "BoltzTraP2, band interpolation and Boltzmann transport, 2 runs (5 atoms, 3 bands): 6 s (210 irreducible k-points) and 7 s (89 irreducible k-points) on 4 vCPUs (AMD EPYC).", "Together these used 5.4 vCPU-minutes."]}}